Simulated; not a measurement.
{"formula": "BiRh(SeO3)3", "space_group": "P2_12_12_1", "property": "band gap", "method": {"name": "HSE06, without phonons or spin–orbit coupling, but for the values that name the coupling", "program": "dft", "known_error": "In our tests on 13 compounds of Ru, Rh or Os without moments, to which it gave under 2.3 eV, HSE06's gap was always wider than the measured one, by 0.35 eV on average."}, "notes": ["If this gap lies between the filled and the empty d levels of Rh, excitations within that shell can absorb light far below it.", "HSE06's band edges were sought on its k-mesh, at points where the ground state's bands lie at or near their edges, and where its own levels pointed to a narrower gap. So a place that symmetry doesn't fix is usually taken from those bands, and is only rough.", "The change that spin–orbit coupling makes to the gap is from HSE06 made self-consistent with it.", "HSE06's band edges weren't searched for again with the coupling, so its gap with that may really be narrower.", "Coordinates of k are in the reciprocal axes of the conventional cell."], "caution": "The crystal's structure or ground state is in some doubt; see the notes after the results.", "values": {"band_gap_eV": 3.35, "gap_type": "indirect", "valence_top_at": "zone-boundary point k = (0, 0, 0.5)", "conduction_bottom_at": "near k = (0.24, 0, 0)", "least_direct_gap_eV": 3.41, "least_direct_gap_at": "near k = (0.24, 0, 0)", "band_gap_with_spin_orbit_eV": 3.06, "gap_type_with_spin_orbit": "indirect, but nearly direct", "least_direct_gap_with_spin_orbit_eV": 3.08}, "structure": {"cell": {"a": 7.568, "b": 8.69, "c": 12.748}, "sites": [["Bi", "4a", 0.2213, 0.2038, 0.4721], ["Rh", "4a", 0.2478, 0.7761, 0.6722], ["Se", "4a", 0.0655, 0.4499, 0.6784], ["Se", "4a", 0.0693, 0.9033, 0.2253], ["Se", "4a", 0.0887, 0.4054, 0.9555], ["O", "4a", 0.0317, 0.6427, 0.6717], ["O", "4a", 0.0405, 0.0788, 0.1679], ["O", "4a", 0.0419, 0.3947, 0.5483], ["O", "4a", 0.0817, 0.6042, 0.9532], ["O", "4a", 0.1292, 0.3873, 0.0859], ["O", "4a", 0.1382, 0.8868, 0.5465], ["O", "4a", 0.1452, 0.3393, 0.2967], ["O", "4a", 0.1507, 0.9104, 0.7878], ["O", "4a", 0.1748, 0.7947, 0.1325]], "relaxed_in": "r²SCAN", "starting_structure": "a guess, made by putting other elements into another crystal's structure, and relaxing or resizing it with learned potentials"}, "ground_state": {"method": "r²SCAN", "program": "dft", "energy_above_hull_meV_per_atom": 0, "band_gap_eV": 1.92, "band_gap_with_spin_orbit_eV": 1.72, "magnetic_order": "none"}, "notes_on_the_results": {"notes": ["The remaining notes are on the crystal's structure and ground state.", "The ground state's band edges weren't searched for again with spin–orbit coupling, so its gap with that may be too wide."]}, "run_times": {"this_property": ["HSE06 single point with band energies, 2 runs (56 atoms): 56 s (8 k-points, bands at 3 k-points) and 1.7 min (12 k-points, bands at 7 k-points) on 32 vCPUs (AMD EPYC).", "HSE06+SOC single point with band energies (56 atoms, 8 k-points, bands at 3 k-points): 10 min on 32 vCPUs (AMD EPYC).", "Together these used 7.0 vCPU-hours."]}}